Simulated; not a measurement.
{"material": "amorphous SiO₂/largely crystalline HfO₂ with an oxide layer of 75% B and 25% Pm", "family": "dipole layers between amorphous silica and largely crystalline hafnia", "design": {"dopant": "B", "codopant": "Pm", "share": 25}, "added_cations_1e14_per_cm2": {"B": 5.44, "Pm": 1.81}, "method": "Learned potentials made this structure. NEP89 quenched the two films, and PET-MAD relaxed them, and then, with every mass set to 25 u, melted the middle of the stack at 5000 K, held it at 3200 K for 4.5 ps, cooled it to 1400 K in 9 ps and then to 100 K, and relaxed it. r²SCAN in our DFT code at 500 eV (PAW, Γ point, dipole correction) then relaxed it for up to 12 steps, towards 0.12 eV/Å. Atoms tagged 0 stayed where the potentials put them, and those tagged 2 moved as one body. The undoped stacks' and crystalline oxides' values were calculated beforehand in our DFT code, with the same PAW files. A threshold shift is the vacuum step of a blank, which is the same stack with a layer of HfO₂, less this stack's. The learned potential is poor for open 4f shells, so it melted La in place of Pm, and only the DFT relaxation tells the two apart. There Pm is trivalent, with its 4f electrons held in the core, so their levels are left out of the gap.", "check_against_measurements": "This method missed its check: for six elements, differences between mean shifts were 0.32 V off, where 0.25 was allowed and predicting no change gives 0.44. That supports a large change's direction, and not its size. The other quantities are unchecked. No measured shift was compared for B. No measured shift was compared for Pm.", "limits": "There is no silicon channel, gate metal or fixed charge, and the layer was put at the interface by hand. The potentials have no explicit long-range electrostatics. PET-MAD's energies favour large dipoles more than r²SCAN's do, so it probably exaggerates differences between layers. The slab's free faces can set its gap. The melt's height is fixed by an assumed volume for each oxide, which the added thickness mostly repeats.", "note": "This is one small glass. Its step scatters from glass to glass by 0.6 to 1.2 V, depending on the layer, so only the mean of many is a prediction. A state's shares are as our DFT code divides it among the atoms, and another division would give other shares.", "caution": "Some of these results are doubtful; see the notes after them.", "zero_of_the_shifts": "The blank only adds HfO₂ to HfO₂, which should shift nothing, yet its vacuum step lies 0.26 ± 0.05 V from that of the stack with no layer, for an unknown cause. So the zero of these shifts is unsure by about that much, and those from the blank were mostly more negative than the measured ones.", "threshold_shift_of_all_cells_V": {"mean": -0.311, "standard_error": 0.077, "cells": 128, "mean_from_the_stack_with_no_layer": -0.047}, "r2SCAN": {"vacuum_step_hafnia_less_silica_eV": -1.624, "slab_gap_eV": 4.134, "highest_filled_state_shares": {"O": 0.93, "Si": 0.01, "Hf": 0.02, "B": 0.02, "Pm": 0.03}, "lowest_empty_state_shares": {"O": 0.39, "Si": 0.0, "Hf": 0.61, "B": 0.0, "Pm": 0.0}, "threshold_shift_V": -0.237, "largest_force_left_eV_per_angstrom": 0.138, "dopants": {"B": {"effective_coordination_number": 2.96, "oxygen_bond_angstrom": 1.377, "share_of_its_oxygens_on_Si": 0.18, "share_of_its_oxygens_on_Hf": 0.65}, "Pm": {"effective_coordination_number": 4.66, "oxygen_bond_angstrom": 2.35, "share_of_its_oxygens_on_Si": 0.5, "share_of_its_oxygens_on_Hf": 0.5}}, "Si_O_Si_bridges": 43, "oxygens_on_one_Si": 10, "O_O_bonds": 0}, "structure_from_the_learned_potentials": {"cell_angstrom": [10.5, 10.5, 29.0], "elements": "O O O O Si O Si O O O O O Si O O Si Si Si O Si Si O O O Si O Si O O Si O O O Si O O O O O Si Si O O Si O O O O O Si Si O O O O O O Si Si O Si O O O Si Si O O Si O O Si O Hf Hf O O O O O O O O O O O O Hf O O Hf Hf O O O Hf Hf O O Hf O Hf Hf O Hf Hf Hf Hf O O Hf O Hf O O O O O O O O O O Hf O O O O Hf Hf Hf Hf O O O O Hf O Hf O O Hf O O O B B Pm O Pm O B B B O O O O O O O O O B", "tags": "01001111001000010100011011110001001000001110110010001011111100011010110121211222221112211222122211121112112111222212111121112122211212222221211111111111111111111111", "positions_angstrom": [[7.958, 3.794, 7.86], [6.495, 8.549, 10.13], [5.118, 6.359, 5.56], [9.864, 5.05, 6.309], [2.946, 9.608, 9.81], [0.95, 2.776, 10.079], [3.483, 4.768, 10.972], [8.88, 1.494, 12.679], [9.252, 0.925, 8.011], [0.346, 1.408, 5.878], [5.037, 5.284, 10.999], [6.62, 9.999, 7.874], [1.799, 3.466, 8.822], [5.679, 4.941, 7.649], [5.818, 0.955, 5.701], [8.095, 8.495, 10.486], [1.825, 1.175, 6.556], [4.824, 6.583, 14.406], [1.164, 7.209, 6.767], [4.845, 2.131, 6.252], [5.746, 4.946, 6.016], [6.416, 3.458, 9.936], [6.358, 0.714, 12.481], [1.703, 10.051, 6.561], [1.027, 1.256, 10.683], [6.162, 5.68, 14.341], [7.547, 5.741, 13.494], [7.548, 5.712, 9.762], [5.318, 7.782, 7.89], [0.31, 5.913, 7.341], [3.46, 8.271, 6.215], [2.824, 3.829, 12.082], [8.858, 8.914, 9.04], [5.643, 9.071, 8.823], [3.158, 8.72, 11.134], [2.117, 8.838, 8.64], [7.311, 4.863, 5.551], [4.976, 3.59, 5.5], [1.847, 2.175, 7.844], [2.095, 8.552, 7.042], [9.18, 6.034, 9.841], [7.87, 0.794, 10.192], [4.486, 7.331, 12.995], [9.296, 1.217, 6.382], [2.003, 7.857, 13.344], [3.156, 4.075, 9.509], [4.357, 10.012, 9.141], [9.771, 6.56, 8.366], [9.067, 7.29, 10.88], [6.4, 3.652, 8.333], [5.002, 7.804, 6.29], [8.697, 2.614, 5.806], [10.086, 4.974, 10.602], [8.28, 0.032, 5.832], [0.893, 1.47, 12.285], [0.287, 2.214, 14.582], [2.657, 6.195, 11.296], [9.055, 0.054, 9.293], [7.818, 0.613, 11.808], [1.928, 10.188, 16.202], [6.719, 10.214, 6.237], [3.318, 1.574, 5.978], [5.481, 2.404, 7.762], [2.389, 0.541, 10.269], [10.301, 1.115, 13.479], [8.514, 4.124, 6.363], [10.38, 0.24, 10.205], [6.064, 8.851, 5.612], [6.588, 4.843, 10.771], [8.294, 9.499, 11.833], [1.253, 4.799, 8.073], [3.092, 7.503, 12.178], [6.162, 2.292, 21.677], [6.584, 9.243, 19.481], [7.627, 2.29, 23.069], [0.224, 9.147, 17.357], [10.103, 4.285, 19.823], [0.909, 5.793, 21.68], [0.91, 9.297, 21.676], [0.912, 2.296, 21.686], [8.885, 9.306, 21.479], [3.674, 7.546, 23.436], [1.832, 2.066, 17.757], [1.209, 7.391, 19.717], [7.48, 0.526, 19.283], [6.48, 4.038, 23.499], [3.637, 9.307, 21.48], [0.666, 0.422, 18.109], [4.691, 2.096, 17.771], [3.672, 4.044, 23.446], [5.05, 7.541, 21.97], [7.632, 5.789, 23.068], [3.323, 8.382, 17.752], [1.235, 7.545, 23.488], [8.888, 2.293, 21.487], [5.044, 0.543, 21.969], [5.947, 3.715, 17.855], [4.85, 7.586, 15.672], [10.121, 10.1, 13.972], [10.294, 0.546, 21.971], [5.961, 8.849, 17.671], [9.882, 5.972, 15.902], [2.822, 8.571, 19.615], [6.485, 7.54, 23.495], [0.989, 5.509, 18.935], [4.901, 7.028, 17.672], [7.632, 9.294, 23.065], [3.478, 1.874, 19.32], [2.322, 0.041, 19.233], [10.219, 0.769, 19.821], [2.382, 5.793, 23.065], [6.159, 9.292, 21.68], [2.38, 2.294, 23.074], [8.919, 4.044, 23.443], [7.704, 7.296, 13.094], [1.228, 0.542, 23.498], [1.186, 5.052, 16.967], [6.493, 5.762, 18.134], [4.844, 0.481, 19.912], [7.456, 3.735, 19.348], [8.919, 0.542, 23.444], [9.597, 6.113, 18.025], [7.475, 2.873, 16.837], [8.183, 5.756, 19.372], [6.476, 0.543, 23.494], [2.377, 3.972, 19.557], [3.67, 0.546, 23.442], [1.231, 4.046, 23.5], [10.297, 7.545, 21.967], [8.606, 2.037, 19.436], [8.525, 8.813, 14.076], [10.296, 4.042, 21.974], [4.708, 3.999, 19.661], [8.886, 5.795, 21.483], [8.924, 7.546, 23.436], [3.639, 5.79, 21.483], [2.381, 9.297, 23.064], [3.637, 2.298, 21.488], [5.044, 4.039, 21.974], [8.928, 7.652, 15.575], [6.161, 5.788, 21.683], [1.168, 3.141, 16.235], [4.862, 7.863, 19.831], [7.713, 7.65, 19.709], [1.191, 7.858, 15.632], [3.73, 4.561, 15.613], [1.403, 7.25, 14.401], [0.658, 4.278, 12.441], [7.054, 10.024, 14.45], [4.351, 10.194, 16.353], [2.947, 3.459, 15.515], [1.15, 9.073, 16.34], [3.518, 4.725, 19.413], [8.824, 2.873, 16.785], [9.554, 1.862, 17.494], [8.818, 5.193, 14.306], [4.639, 4.802, 16.639], [4.841, 0.311, 14.297], [7.351, 4.764, 12.187], [0.79, 6.03, 14.301], [3.604, 5.517, 14.635], [9.608, 3.86, 16.304], [3.38, 5.914, 18.759], [6.046, 0.193, 13.751]]}, "structure_after_r2SCAN": {"cell_angstrom": [10.5, 10.5, 29.0], "elements": "O O O O Si O Si O O O O O Si O O Si Si Si O Si Si O O O Si O Si O O Si O O O Si O O O O O Si Si O O Si O O O O O Si Si O O O O O O Si Si O Si O O O Si Si O O Si O O Si O Hf Hf O O O O O O O O O O O O Hf O O Hf Hf O O O Hf Hf O O Hf O Hf Hf O Hf Hf Hf Hf O O Hf O Hf O O O O O O O O O O Hf O O O O Hf Hf Hf Hf O O O O Hf O Hf O O Hf O O O B B Pm O Pm O B B B O O O O O O O O O B", "tags": "01001111001000010100011011110001001000001110110010001011111100011010110121211222221112211222122211121112112111222212111121112122211212222221211111111111111111111111", "positions_angstrom": [[7.958, 3.794, 7.86], [6.478, 8.52, 10.113], [5.118, 6.359, 5.56], [9.864, 5.05, 6.309], [2.908, 9.676, 9.772], [0.916, 2.801, 10.074], [3.481, 4.881, 10.816], [8.763, 1.492, 12.514], [9.252, 0.925, 8.011], [0.346, 1.408, 5.878], [5.047, 5.336, 10.895], [6.62, 9.999, 7.874], [1.799, 3.466, 8.822], [5.679, 4.941, 7.649], [5.818, 0.955, 5.701], [8.074, 8.463, 10.461], [1.825, 1.175, 6.556], [4.428, 6.541, 14.198], [1.164, 7.209, 6.767], [4.845, 2.131, 6.252], [5.746, 4.946, 6.016], [6.425, 3.453, 9.93], [6.213, 0.692, 12.37], [1.703, 10.051, 6.561], [0.988, 1.253, 10.61], [5.68, 5.566, 14.015], [7.194, 5.714, 13.478], [7.576, 5.709, 9.758], [5.318, 7.782, 7.89], [0.31, 5.913, 7.341], [3.46, 8.271, 6.215], [2.806, 4.073, 12.018], [8.858, 8.914, 9.04], [5.643, 9.071, 8.823], [2.863, 8.893, 11.167], [2.117, 8.838, 8.64], [7.311, 4.863, 5.551], [4.976, 3.59, 5.5], [1.847, 2.175, 7.844], [2.095, 8.552, 7.042], [9.208, 6.026, 9.86], [7.781, 0.756, 10.112], [4.124, 7.371, 12.848], [9.296, 1.217, 6.382], [1.547, 7.484, 12.998], [3.195, 4.012, 9.447], [4.357, 10.012, 9.141], [9.771, 6.56, 8.366], [9.066, 7.292, 10.893], [6.4, 3.652, 8.333], [5.002, 7.804, 6.29], [8.697, 2.614, 5.806], [10.101, 4.97, 10.632], [8.28, 0.032, 5.832], [0.833, 1.433, 12.218], [0.028, 2.257, 14.365], [2.677, 6.328, 10.824], [9.011, 0.044, 9.272], [7.675, 0.584, 11.719], [1.733, 9.864, 15.871], [6.719, 10.214, 6.237], [3.318, 1.574, 5.978], [5.481, 2.404, 7.762], [2.371, 0.649, 10.118], [10.138, 1.074, 13.331], [8.514, 4.124, 6.363], [10.336, 0.233, 10.183], [6.064, 8.851, 5.612], [6.588, 4.85, 10.741], [8.201, 9.484, 11.794], [1.253, 4.799, 8.073], [2.793, 7.496, 11.945], [5.778, 1.954, 21.371], [6.21, 9.048, 19.213], [7.243, 1.952, 22.764], [0.171, 8.787, 17.21], [9.757, 3.85, 19.537], [0.525, 5.454, 21.374], [0.526, 8.959, 21.371], [0.528, 1.957, 21.381], [8.501, 8.967, 21.173], [3.289, 7.208, 23.13], [1.54, 1.8, 17.455], [0.861, 7.097, 19.527], [7.169, 0.284, 18.995], [6.095, 3.7, 23.193], [3.252, 8.968, 21.174], [0.342, 0.166, 17.787], [4.381, 1.774, 17.444], [3.288, 3.706, 23.141], [4.665, 7.202, 21.664], [7.248, 5.451, 22.763], [2.942, 8.087, 17.455], [0.85, 7.207, 23.183], [8.504, 1.955, 21.182], [4.659, 0.204, 21.663], [5.611, 3.435, 17.505], [4.572, 7.517, 15.464], [9.942, 10.094, 13.888], [9.909, 0.207, 21.666], [5.582, 8.655, 17.43], [9.558, 5.915, 15.835], [2.428, 8.322, 19.306], [6.101, 7.202, 23.189], [0.633, 5.212, 18.797], [4.539, 6.788, 17.445], [7.248, 8.956, 22.76], [3.153, 1.587, 18.996], [1.984, -0.195, 18.951], [9.887, 0.467, 19.492], [1.998, 5.454, 22.76], [5.775, 8.954, 21.374], [1.996, 1.956, 22.768], [8.535, 3.706, 23.137], [7.446, 7.255, 13.067], [0.844, 0.204, 23.192], [0.879, 4.917, 16.83], [6.122, 5.481, 17.845], [4.515, 0.13, 19.6], [7.066, 3.436, 19.038], [8.535, 0.204, 23.138], [9.244, 5.91, 17.922], [7.172, 2.64, 16.502], [7.726, 5.497, 19.122], [6.092, 0.204, 23.189], [2.035, 3.647, 19.28], [3.286, 0.207, 23.137], [0.847, 3.708, 23.195], [9.913, 7.207, 21.661], [8.311, 1.799, 19.121], [8.33, 8.785, 13.987], [9.912, 3.704, 21.669], [4.357, 3.669, 19.338], [8.502, 5.457, 21.177], [8.54, 7.208, 23.13], [3.255, 5.452, 21.177], [1.997, 8.959, 22.758], [3.253, 1.959, 21.182], [4.66, 3.701, 21.668], [8.76, 7.69, 15.511], [5.776, 5.45, 21.378], [0.85, 3.035, 16.073], [4.455, 7.568, 19.521], [7.236, 7.356, 19.468], [0.949, 7.532, 15.368], [3.337, 4.49, 15.35], [1.051, 6.903, 14.128], [0.659, 4.058, 12.364], [6.876, 10.011, 14.341], [4.068, 9.898, 16.088], [2.545, 3.408, 15.18], [1.018, 8.732, 16.114], [3.174, 4.409, 19.113], [8.525, 2.654, 16.514], [9.233, 1.565, 17.15], [8.2, 5.2, 14.597], [4.299, 4.612, 16.34], [4.627, 0.202, 14.121], [7.3, 4.726, 12.179], [0.35, 5.716, 14.092], [3.152, 5.564, 14.504], [9.328, 3.691, 16.218], [3.034, 5.605, 18.494], [5.853, 0.145, 13.622]]}, "notes_on_the_results": {"known_limit": "Where our DFT code holds a lanthanide's 4f shell in the core, it uses pslibrary's PAW files with an added f projector. That projector was set by agreement with VASP, so a repeat in VASP isn't wholly independent. "}, "run_times": ["melt and quench of 2 cells with the learned potential PET-MAD, 64 runs (164 atoms): 3,337 to 7,454 s each on 4 vCPUs (AMD EPYC).", "r²SCAN relaxation in our DFT code, 128 runs (164 atoms): 127 to 736 s each on 16 vCPUs (AMD EPYC, Intel Xeon).", "HSE06 single point in our DFT code, 4 runs (164 atoms): 388 to 731 s each on 16 vCPUs (AMD EPYC, Intel Xeon)."]}